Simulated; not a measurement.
{"formula": "Sr4Mg3Ga", "space_group": "P4/mmm", "property": "electric field gradients and quadrupole couplings", "method": {"name": "r²SCAN", "program": "dft", "known_error": "In our tests on 74 crystals, 83 quadrupole couplings of various elements lay typically 10% from the measured ones, and within 25% four times in five, though small ones can be far off."}, "notes": ["The gradients are for atoms at rest. Vzz is the tensor's principal value of largest size. A coupling is the size of eQVzz/h, for the isotope's tabulated quadrupole moment Q (Stone, IAEA, INDC(NDS)-0833, 2021). A site's number counts its element's sites in the structure's order."], "caution": "Some of these results are doubtful; see the notes after them.", "values": {"sites": {"Sr1": {"Vzz_1e21_V_per_m2": -1.93, "asymmetry": 0.0, "isotope": "87Sr", "quadrupole_coupling_size_MHz": 14.2, "highest_NQR_line_MHz": 2.37}, "Sr2": {"Vzz_1e21_V_per_m2": 0.86, "asymmetry": 0.0, "isotope": "87Sr", "quadrupole_coupling_size_MHz": 6.34, "highest_NQR_line_MHz": 1.06}, "Mg1": {"Vzz_1e21_V_per_m2": -0.02}, "Mg2": {"Vzz_1e21_V_per_m2": 0.14, "asymmetry": 0.0, "isotope": "25Mg", "quadrupole_coupling_size_MHz": 0.665, "highest_NQR_line_MHz": 0.2}, "Ga": {"Vzz_1e21_V_per_m2": -2.07, "asymmetry": 0.0, "Vzz_axis": "along c", "isotope": "69Ga", "quadrupole_coupling_size_MHz": 8.57, "highest_NQR_line_MHz": 4.29}}}, "structure": {"cell": {"a": 4.046, "c": 16.946}, "sites": [["Sr", "2g", 0, 0, 0.1304], ["Sr", "2g", 0, 0, 0.3917], ["Mg", "1c", 0.5, 0.5, 0], ["Mg", "2h", 0.5, 0.5, 0.2595], ["Ga", "1d", 0.5, 0.5, 0.5]], "relaxed_in": "r²SCAN", "starting_structure": "a calculated one from the Alexandria database"}, "ground_state": {"method": "r²SCAN", "program": "dft", "energy_above_hull_meV_per_atom": 56, "magnetic_order": "none"}, "notes_on_the_results": {"notes": ["By Löwdin's projections, Ga's p orbital along the axis of Vzz holds 0.90 electrons, and the two across it 0.71 each on average. These counts move charge from anions to cations, so they compare only between sites with like neighbours, and to about 0.03 electron. In our tests an imbalance of under 0.2 electron followed the gradient poorly.", "At Sr1, Sr2, Mg1 and Mg2, a coarser mesh of k-points may change the gradient by up to a quarter, or by 0.04 × 10²¹ V/m² where it is small.", "At Mg1 the asymmetry comes out as 0.00, and 25Mg's coupling and highest NQR line as 0.089 and 0.027 MHz. Only Vzz is given as a value, and it shows only that the gradient is near zero, since in a metal so small a one may be mostly the k-mesh's noise."]}, "run_times": {"this_property": ["r²SCAN single point with electric field gradients (8 atoms, 1,452 k-points): 13 s on 16 vCPUs (AMD EPYC).", "r²SCAN single point with electric field gradients (8 atoms, 676 k-points): 28 s on 4 vCPUs (AMD EPYC).", "r²SCAN single point (8 atoms, 288 k-points): 24 s on 4 vCPUs (AMD EPYC).", "Together these used 6.9 vCPU-minutes."]}}